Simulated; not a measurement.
{"formula": "LiLa4AlO8", "space_group": "Cmmm", "property": "refractive index and optical absorption", "method": {"name": "r²SCAN by independent particles, moved to HSE06's gap, without excitons, local fields, phonons or spin–orbit coupling", "program": "dft", "known_error": "In our tests on 54 crystals with direct gaps over 1.2 eV, it missed the refractive index measured below the gap by 3% on average, while Abbe numbers were about a quarter too high, and absorption near the edge was often only half the measured."}, "notes": ["r²SCAN misplaces the f levels of La, so the transitions from or to them are unreliable.", "The onsets share the error of HSE06's gap. In our tests on 150 semiconductors to which it gave 1 to 4 eV, HSE06 missed the measured gap by 0.3 eV on average, and was up to about 1 eV too narrow in ionic ones.", "Coordinates of k are in the reciprocal axes of the conventional cell.", "The remaining notes are on the crystal's structure and ground state.", "The gap in r²SCAN is typically 20 to 30% too narrow, by our tests."], "structure": {"cell": {"a": 5.336, "b": 12.695, "c": 5.352}, "sites": [["Li", "2a", 0, 0, 0], ["La", "4i", 0, 0.3636, 0], ["La", "4j", 0, 0.1362, 0.5], ["Al", "2c", 0.5, 0, 0.5], ["O", "4i", 0, 0.1804, 0], ["O", "4j", 0, 0.3316, 0.5], ["O", "8o", 0.2569, 0, 0.2608]], "relaxed_in": "r²SCAN", "starting_structure": "a calculated one from the Materials Project"}, "values": {"refractive_index_at_long_wavelengths": 2.06, "electronic_permittivity": 4.25, "refractive_index_at_589_nm": 2.1, "refractive_index_at_589_nm_by_polarisation": {"along a": 2.07, "along b": 2.15, "along c": 2.07}, "birefringence_at_long_wavelengths": 0.076, "birefringence_at_589_nm": 0.079, "abbe_number": 39, "onset_of_direct_absorption_at_1_per_μm_eV": 5.35, "onset_above_band_gap_eV": 1.64, "onset_of_direct_absorption_at_10_per_μm_eV": 5.92, "direct_absorption_at_589_nm_per_μm": 0, "efficiency_of_an_ideal_solar_cell_0.5_μm_thick_by_direct_absorption_percent": 0.0}, "ground_state": {"method": "r²SCAN", "program": "dft", "energy_above_hull_meV_per_atom": 9, "magnetic_order": "none"}, "notes_on_the_results": {"notes": ["Every transition is moved up by 0.93 eV, which makes the least direct gap 3.89 eV, as in HSE06. The band gap in HSE06 is 3.71 eV, and without phonons nothing is absorbed between the two.", "The transition across r²SCAN's least direct gap, at the zone-boundary point k = (0, 1, 0), is forbidden or nearly so: its Kane energy 2|p|²/m is under 0.01 eV. The first transition at that point whose mean Kane energy is 1 eV or more lies 2.14 eV higher.", "Direct absorption that is under 1 per μm, but can still matter in a thick piece, begins at the least direct gap of 3.89 eV.", "Some polarisation reaches 1 per μm at 5.12 eV, and at 5.63 eV all of them do, a spread of 0.51 eV. By axis, it is first reached at 5.12 eV along a, 5.63 eV along b and 5.28 eV along c.", "Up to 11 eV, the mean ε₂, smoothed by 0.1 eV, has a peak of 8.2 at 9.4 eV."]}, "run_times": {"this_property": ["HSE06 single point with band energies (14 atoms, 75 k-points, bands at 7 k-points): 27 s on 16 vCPUs (Intel Xeon).", "r²SCAN single point with independent-particle optics (14 atoms, 120 k-points, 60-point k-mesh for the optics, 138 bands, k·p interpolation between the k-points): 1.7 min on 4 vCPUs (Intel Xeon).", "r²SCAN single point with independent-particle optics (14 atoms, 120 k-points, 1 k-point for the optics, 70 empty bands): 21 s on 4 vCPUs (Intel Xeon).", "Together these used 15 vCPU-minutes."]}}